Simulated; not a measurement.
{"formula": "CuIn3Se5", "space_group": "P1", "property": "quasiparticle band gap", "method": {"name": "G₀W₀ from r²SCAN with the DFT code's correction for the incomplete basis, without phonons or spin–orbit coupling, but for the values that name the coupling", "program": "The DFT code, with the basis correction from", "known_error": "In our tests on 40 compounds of Cu, G₀W₀ from r²SCAN with the basis correction and the self-energy's diagonal alone missed 26 measured band gaps by 0.3 eV on average (by 14% in the median) and by 0.8 at worst, and was too wide in 6 and too narrow in 20. It lay from 0.19 eV below to 0.78 eV above the 14 measured optical gaps, which excitons can lower, and differed from them by 7% in the median. Spin–orbit coupling was included in those tests."}, "notes": ["For the gap with spin–orbit coupling, each band edge is moved as the coupling moves it in r²SCAN."], "values": {"band_gap_eV": 1.22, "gap_type": "direct", "valence_top_at": "Γ", "conduction_bottom_at": "Γ", "least_direct_gap_eV": 1.22, "numerical_error_eV": 0.25, "quasiparticle_weight_at_valence_top": 0.69, "quasiparticle_weight_at_conduction_bottom": 0.77, "gap_between_the_same_states_in_r²SCAN_eV": 0.58, "gap_between_the_same_states_with_bare_exchange_eV": 7.8, "band_gap_with_spin_orbit_eV": 1.19, "least_direct_gap_with_spin_orbit_eV": 1.19}, "measured": ["Measured on CuIn3Se5 (phase not stated): band gap 1.23 eV.", "Measured on CuIn3Se5 (phase not stated): band gap 1.21 eV (298 K)."], "structure": {"cell": {"a": 5.736, "b": 7.06, "c": 7.08, "alpha": 80.2, "beta": 66.19, "gamma": 66.24}, "sites": [["Cu", "1a", 0, 0, 0], ["In", "1a", 0.4312, 0.3665, 0.8015], ["In", "1a", 0.6547, 0.5809, 0.1975], ["In", "1a", 0.8395, 0.8003, 0.5813], ["Se", "1a", 0.0921, 0.2536, 0.1195], ["Se", "1a", 0.2747, 0.4571, 0.484], ["Se", "1a", 0.4509, 0.7052, 0.9007], ["Se", "1a", 0.6509, 0.9188, 0.2889], ["Se", "1a", 0.9229, 0.0933, 0.683]], "relaxed_in": "r²SCAN+rVV10", "starting_structure": "a calculated one from the Materials Project"}, "ground_state": {"method": "r²SCAN+rVV10", "program": "dft", "energy_above_hull_meV_per_atom": 4, "band_gap_eV": 0.55, "magnetic_order": "none"}, "notes_on_the_results": {"notes": ["G₀W₀ starts from r²SCAN without rVV10, whose gap on this structure is 0.58 eV.", "On 80 k-points, with the screening and the empty bands cut off at 100 eV, G₀W₀'s gap is an unconverged 0.89 eV between the final edge states. Extrapolating the mesh, from 32 and 80 points, changes that by +0.05 eV. The DFT code's own correction for the incomplete basis, taken from two further runs on 32 k-points, one without it and one with it and with the program's own choice of bands and screening cutoff, changes it by +0.27 eV. The numerical error is about ±0.25 eV, mostly from the basis. The basis's share of that error isn't measured for this crystal, but is taken as 40% of the correction, and at least 0.25 eV.", "The compact d levels of Cu converge very slowly with the basis in GW, so where they form a band edge, the gap rests on the DFT code's correction for that basis, and may be off by a few tenths of an eV.", "As is usual, this G₀W₀ takes only the self-energy's diagonal, and linearises the quasiparticle equation. The weights Z are from the runs without the basis correction.", "The DFT code gives the quasiparticle levels and their correction for the basis, and our own scripts extrapolate them in k-points and interpolate them onto a denser mesh of k-points."]}, "run_times": {"this_property": ["G₀W₀@r²SCAN quasiparticle energies with their ground state (9 atoms, 12 k-points, 614 bands, 100 eV screening cutoff): 98 s on 4 vCPUs (Intel Xeon).", "G₀W₀@r²SCAN quasiparticle energies with their ground state (9 atoms, 32 k-points, 614 bands, 100 eV screening cutoff): 59 s on 16 vCPUs (Intel Xeon).", "G₀W₀@r²SCAN quasiparticle energies with their ground state (9 atoms, 80 k-points, 614 bands, 100 eV screening cutoff): 2.2 min on 60 vCPUs (Intel Xeon).", "r²SCAN+rVV10 single point with band energies, 2 runs (9 atoms, 120 k-points): 18 s (bands at 16 k-points) and 21 s (bands at 34 k-points) on 16 vCPUs (Intel Xeon).", "G₀W₀@r²SCAN quasiparticle energies without the basis correction, with their ground state (9 atoms, 32 k-points, 614 bands, 100 eV screening cutoff): 6.7 min on 4 vCPUs (Intel Xeon).", "G₀W₀@r²SCAN quasiparticle energies with the basis correction, with their ground state (9 atoms, 32 k-points, 383 bands, 100 eV screening cutoff): 5.5 min on 4 vCPUs (Intel Xeon).", "r²SCAN single point, 2 runs (9 atoms): 15 s (48 k-points) and 55 s (210 k-points) on 4 vCPUs.", "r²SCAN single point with band energies (9 atoms, 120 k-points, bands at 314 k-points): 4 s on one H100 GPU.", "r²SCAN single point with band energies, 3 runs (9 atoms, 120 k-points): from 16 s (bands at 8 k-points) to 35 s (bands at 7 k-points) on 4 vCPUs, summing to 68 s.", "r²SCAN+SOC single point with band energies (9 atoms, 80 k-points, with a search for the band edges over many further k-points): 42 s on 16 vCPUs (Intel Xeon).", "Together these used 3.9 vCPU-hours and 4 s of an H100."]}}